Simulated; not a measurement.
{"formula": "Li2Cr3NbO8", "space_group": "P6_3mc", "property": "refractive index and optical absorption", "method": {"name": "r²SCAN+U by independent particles, moved to HSE06's gap, without excitons, local fields, phonons or spin–orbit coupling", "program": "dft", "known_error": "We have no test on magnets, and in our tests on 54 other crystals with direct gaps over 1.2 eV, it missed the refractive index measured below the gap by 3% on average."}, "notes": ["In a magnet one shift for all transitions is crude, and those within an ion's own shell, which colour many such crystals, are missing. Its magnetic order, with its orbitals, has less symmetry than the given structure, and so adds to any difference between polarisations. Domains, or warmth, would average that part out.", "The onsets share the error of HSE06's gap. In our tests on 44 magnetic insulators of 3d metals, HSE06 missed the measured gap, mostly an edge of absorption, by 0.7 eV on average, and was usually too wide.", "The remaining notes are on the crystal's structure and ground state.", "In our tests on oxides, the gap in r²SCAN with a U missed measured ones by 0.5 eV on average, and was about as often too wide as too narrow.", "r²SCAN+U can choose the wrong magnetic order, or give one to a crystal that really has none."], "caution": "Some of these results are doubtful; see the notes after them.", "values": {"refractive_index_at_long_wavelengths": 2.13, "electronic_permittivity": 4.53, "refractive_index_at_589_nm": 2.19, "refractive_index_at_589_nm_by_polarisation": {"across c": 2.2, "along c": 2.18}, "birefringence_at_long_wavelengths": 0.019, "birefringence_at_589_nm": 0.019, "abbe_number": 23, "onset_of_direct_absorption_at_1_per_μm_eV": 3.56, "onset_above_band_gap_eV": 0.06, "onset_of_direct_absorption_at_10_per_μm_eV": 4.04, "direct_absorption_at_589_nm_per_μm": 0, "efficiency_of_an_ideal_solar_cell_0.5_μm_thick_by_direct_absorption_percent": 0.9}, "structure": {"cell": {"a": 5.861, "c": 9.502}, "sites": [["Li", "2a", 0, 0, 0], ["Li", "2b", "1/3", "2/3", 0.0908], ["Cr", "6c", 0.1708, 0.8292, 0.7773], ["Nb", "2b", "1/3", "2/3", 0.4998], ["O", "2a", 0, 0, 0.1848], ["O", "2b", "1/3", "2/3", 0.8864], ["O", "6c", 0.1666, 0.8334, 0.3983], ["O", "6c", 0.4808, 0.5192, 0.6512]], "relaxed_in": "r²SCAN+U (U = 1 eV on Cr)", "starting_structure": "a calculated one from the Materials Project"}, "ground_state": {"method": "r²SCAN+U", "program": "dft", "energy_above_hull_meV_per_atom": 4, "magnetic_order": "antiferromagnetic"}, "notes_on_the_results": {"notes": ["Every transition is moved up by 1.32 eV, which makes the least direct gap 3.54 eV, as in HSE06. The band gap in HSE06 is 3.50 eV, and without phonons nothing is absorbed between the two.", "The transition across r²SCAN+U's least direct gap is weak: its Kane energy 2|p|²/m is 0.02 eV, as a mean over polarisations. Several states lie at each end, and the Kane energy is summed over those at one end. The first transition at that point whose mean Kane energy is 1 eV or more lies 2.05 eV higher.", "The polarisations' onsets lie close together: their spread, from where one reaches 1 per μm to where all do, is 0.03 eV.", "Up to 11 eV, the mean ε₂, smoothed by 0.1 eV, has peaks of 2.0 at 4.5 eV and 6.9 at 7.6 eV.", "The order of its spins splits polarisations that the given structure makes alike, so the spread of the onsets is unsure, and the birefringence may owe something to that order.", "The remaining notes are on the crystal's structure and ground state.", "Learned potentials relaxed some other structures of this formula and put them higher, and DFT didn't calculate them, so one may still be lower.", "A non-collinear magnetic order, of which none was calculated, is likely to be lower.", "In its magnetic order, a distortion strains the crystal by up to 0.3% and shifts atoms by up to 0.01 Å, which is averaged out in the structure that is given."]}, "run_times": {"this_property": ["HSE06 single point with band energies (56 atoms, 18 k-points, bands at 9 k-points, spin-polarised): 4.9 min on 32 vCPUs (Intel Xeon).", "r²SCAN+U single point with independent-particle optics (56 atoms, 72 k-points, 36-point k-mesh for the optics, 434 bands, k·p interpolation between the k-points, spin-polarised): 4.9 min on 16 vCPUs (Intel Xeon).", "r²SCAN+U single point with independent-particle optics (56 atoms, 72 k-points, 1 k-point for the optics, 153 empty bands, spin-polarised): 7.7 min on 16 vCPUs (Intel Xeon).", "Together these used 6.0 vCPU-hours."]}}